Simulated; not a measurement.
{"formula": "Na3CeBr6", "space_group": "R3", "property": "relaxed structure and formation energy", "method": {"name": "r²SCAN+U (U = 1 eV on Ce)", "program": "dft", "known_error": "On oxides and halides of Ce and uranium in our tests, it missed measured formation enthalpies by 0.04 eV per atom on average."}, "notes": ["A learned potential took the relaxation's first steps, and DFT finished it. No distortion of lower symmetry was looked for, except any that an order of spins or orbitals brings, so the crystal may be unstable against one.", "The hull is built from a list of measured and predicted phases of these elements, in the same method. Most of those were relaxed by a learned potential and then loosely by DFT, which in a few left the potential's cell as it was.", "The energies of the metals with a U, and of O₂, F₂ and Cl₂, each have a shift that is fitted to measured formation enthalpies.", "A label such as Na1 counts that element's sites, in the structure's order.", "The formation energy is relative to bcc Na, Ce's fitted energy and solid Br₂.", "The electrons with a U may settle in several states, and this is the lowest that a search found in this cell. The moment on Ce is the spin alone, without the orbital moment, which opposes the spin and is usually larger.", "In our tests on UO₂, CeO₂ and CeF₃, the gap in r²SCAN+U was about 1 to 3 eV too narrow (against the measured gaps in Chen and Kaltsoyannis, J. Phys. Chem. C 126, 11426, 2022; Lukens et al., Chemical Science, 2023; and Itoh et al., Journal of Luminescence, 2009).", "r²SCAN+U can choose the wrong magnetic order, or give one to a crystal that really has none."], "caution": "Some of these results are doubtful; see the notes after them.", "structure": {"cell": {"a": 7.435, "c": 20.161}, "sites": [["Na", "3a", 0, 0, 0], ["Na", "3a", 0, 0, 0.1963], ["Na", "3a", 0, 0, 0.4953], ["Ce", "3a", 0, 0, 0.6904], ["Br", "9b", 0.0022, 0.6961, 0.5977], ["Br", "9b", 0.0283, 0.351, 0.7641]], "relaxed_in": "r²SCAN+U (U = 1 eV on Ce)", "before_relaxation": {"source": "a guess, made by putting other elements into another crystal's structure, and relaxing or resizing it with learned potentials", "space_group": "R3", "cell": {"a": 7.411, "c": 20.116}, "sites": [["Na", "3a", 0, 0, 0], ["Na", "3a", 0, 0, 0.1994], ["Na", "3a", 0, 0, 0.4971], ["Ce", "3a", 0, 0, 0.6935], ["Br", "9b", 0.001, 0.696, 0.6002], ["Br", "9b", 0.0304, 0.3526, 0.7665]]}}, "values": {"formation_energy_eV_per_atom": -1.966, "energy_above_hull_meV_per_atom": 16, "band_gap_eV": 2.15, "gap_is_direct": true, "least_direct_gap_eV": 2.15, "density_g_per_cm3": 3.55, "volume_Å3_per_atom": 32.17, "magnetic_order": "ferromagnetic", "kind_of_order_is_decided_in_this_method": false, "net_moment_μB_per_formula_unit": 1.0, "dimensions_of_bonding": 3, "is_polar": true, "nearest_neighbours_Å": {"Ce–Br": 2.92, "Na–Br": 2.93}, "neighbours": {"Na1": "6 Br (3 at 2.93 and 3 at 3.03 Å) [NaBr₆ octahedron, angles 83 to 99°]", "Na2": "6 Br (3 at 2.94 and 3 at 3.05 Å) [NaBr₆ octahedron, angles 82 to 100°]", "Na3": "6 Br (3 at 2.93 and 3 at 3.07 Å) [NaBr₆ octahedron, angles 80 to 102°]", "Ce": "6 Br (3 at 2.92 and 3 at 2.94 Å) [CeBr₆ octahedron, angles 84 to 96°]", "Br1": "3 Na (1 at 2.93, 1 at 2.94 and 1 at 3.07 Å) and 1 Ce at 2.94 Å", "Br2": "1 Ce at 2.92 Å and 3 Na (1 at 2.93, 1 at 3.03 and 1 at 3.05 Å)"}, "shortest_distances_of_other_pairs_Å": {"Na–Ce": 3.93, "Na–Na": 3.96}, "lowest_mixture_of_other_formulas": [{"formula": "NaBr", "space_group": "Fm-3m", "share_of_atoms": 0.6, "formation_energy_eV_per_atom": -1.807, "structure_is_from": "the Materials Project"}, {"formula": "CeBr3", "space_group": "P6_3/m", "share_of_atoms": 0.4, "formation_energy_eV_per_atom": -2.246, "structure_is_from": "the Materials Project"}], "energy_above_that_mixture_meV_per_atom": 16}, "notes_on_the_results": {"notes": ["Through its 6 Br, Na1 shares a face with 1 Na, edges with 3 Ce, and corners with 9 Na (Na–Br–Na 121 to 134°). Through its 6 Br, Na2 shares a face with 1 Na, edges with 3 Na, and corners with 3 Na (Na–Br–Na 121°) and 6 Ce. Through its 6 Br, Na3 shares a face with 1 Ce, edges with 3 Na, and corners with 6 Na (Na–Br–Na 130 to 134°) and 3 Ce. Through its 6 Br, Ce shares a face with 1 Na, edges with 3 Na, and corners with 9 Na.", "Another structure of this formula, one built by analogy with a form of Na₃TbBr₆, in space group P2_1/c, lies 15 meV per atom above the crystal.", "The relaxed crystal is itself among the listed phases, one built by analogy with a form of Na₃GdBr₆.", "The magnetic order is undecided, since the lowest states are too close to rank with confidence. The spins lie 7.4 Å or more apart and hardly couple, so they would be paramagnetic at all but the lowest temperatures.", "Occupations of the f shells' natural orbitals, out of 1 for each spin, with U = 1 eV on Ce: Ce, majority 1.00, 0.03 × 3, 0.01 × 3 and minority 0.02 × 3, 0.01 × 3, 0.00.", "The band gap is direct, at the zone-boundary point k = (0, 0, 1.5). Both edges of the gap belong to the majority spin. The valence bands are as high at the zone-boundary point k = (0, 0.5, 1), to within 0.01 eV. Here k is in the reciprocal axes of the conventional cell."]}, "run_times": {"relaxation_and_ground_state": ["The learned potential PET-MAD, first guess at the structure, which DFT may not use (10 atoms): 9 s on 4 vCPUs (AMD EPYC).", "r²SCAN+U single point, 8 runs: from 17 s (10 atoms, 25 k-points, light settings) to 76 s (10 atoms, 3×3×3 k-mesh, spin-polarised) on 4 vCPUs (Intel Xeon), summing to 4.5 min.", "r²SCAN+U single point, 5 runs (spin-polarised): from 26 s (20 atoms, 16 k-points, light settings) to 53 s (10 atoms, 128 k-points) on 16 vCPUs, summing to 2.9 min.", "r²SCAN+U search for the lowest filling of the orbitals, 2 runs (10 atoms, 2×2×2 k-mesh, spin-polarised, light settings): 15 to 64 s each on 4 vCPUs (Intel Xeon).", "r²SCAN+U relaxation (10 atoms, 3×3×3 k-mesh, spin-polarised, 4 steps): 59 s on 16 vCPUs (Intel Xeon).", "r²SCAN+U single point with band energies, 2 runs (10 atoms, 128 k-points, spin-polarised): 46 s (bands at 51 k-points) and 71 s (bands at 41 k-points) on 16 vCPUs (Intel Xeon).", "Together these used 2.0 vCPU-hours."]}}